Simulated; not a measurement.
{"formula": "Fr2AgCl7", "space_group": "I4/mmm", "property": "band gap", "method": {"name": "HSE06, without phonons or spin–orbit coupling, but for the values that name the coupling", "program": "dft", "known_error": "In our one test on a compound with trivalent Cu, Ag or Au, the mixed-valent AgO, HSE06's gap was a few tenths of an eV narrower than the measured one, though it often overstates other metals' gaps between d levels."}, "notes": ["HSE06's band edges were sought on its k-mesh, at points where the ground state's bands lie at or near their edges, and where its own levels pointed to a narrower gap. So a place that symmetry doesn't fix is usually taken from those bands, and is only rough.", "The change that spin–orbit coupling makes to the gap is from HSE06 made self-consistent with it.", "Coordinates of k are in the reciprocal axes of the conventional cell.", "The remaining notes are on the crystal's structure and ground state.", "Nearly all the compounds of Fr from which the hull is built are copies of like elements' compounds, so a missing competing phase is likelier than usual.", "DFT overbinds the Cl₃⁻ ion. In our test of the free ion, Cl⁻ and Cl₂ bind by 1.07 eV in CCSD(T), but by 1.50 in r²SCAN and 1.29 in HSE06. So a crystal that holds it can seem more stable than it is, by about that difference for each ion. In our tests on three salts of Br₃⁻ and I₃⁻, which are measured from the solid halogens, r²SCAN and HSE06 differed by under 0.1 eV, against 0.6 to 0.7 for those of F₃⁻."], "structure": {"cell": {"a": 7.634, "c": 10.447}, "sites": [["Fr", "4d", 0, 0.5, 0.25], ["Ag", "2a", 0, 0, 0], ["Cl", "2b", 0, 0, 0.5], ["Cl", "4e", 0, 0, 0.2809], ["Cl", "8h", 0.2155, 0.2155, 0]], "relaxed_in": "r²SCAN+rVV10", "starting_structure": "a guess, made by putting other elements into another crystal's structure, with its cell estimated from like compounds, by learned potentials and a fit to DFT's volumes"}, "values": {"band_gap_eV": 1.72, "gap_type": "indirect", "valence_top_at": "near k = (0.2, 0, 1)", "conduction_bottom_at": "zone-boundary point k = (0.5, 0.5, 0)", "least_direct_gap_eV": 1.79, "least_direct_gap_at": "near k = (0.5, 0.5, 0.44)", "band_gap_with_spin_orbit_eV": 1.72, "least_direct_gap_with_spin_orbit_eV": 1.78}, "ground_state": {"method": "r²SCAN+rVV10", "program": "dft", "energy_above_hull_meV_per_atom": 6, "band_gap_eV": 1.04, "band_gap_with_spin_orbit_eV": 1.03, "magnetic_order": "none"}, "notes_on_the_results": {"notes": ["In hindsight, the test on AgO probably shows no error of HSE06's.", "The remaining notes are on the crystal's structure and ground state.", "The crystal's relaxation began in space group C2/m with 10 atoms in the primitive cell, and ended within 0.03 Å of the higher symmetry of space group I4/mmm."]}, "run_times": {"this_property": ["HSE06 single point with band energies (10 atoms, 60 k-points, bands at 5 k-points): 43 s on 32 vCPUs (Intel Xeon).", "HSE06 single point with band energies (10 atoms, 16 k-points, bands at 2 k-points): 18 s on 16 vCPUs (Intel Xeon).", "HSE06+SOC single point with band energies (10 atoms, 16 k-points, bands at 2 k-points): 7.2 min on 32 vCPUs (Intel Xeon).", "Together these used 4.3 vCPU-hours."]}}